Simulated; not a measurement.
{"formula": "Li2YInBr6", "space_group": "R3", "property": "band gap", "method": {"name": "HSE06, without phonons or spin–orbit coupling, but for the values that name the coupling", "program": "dft", "known_error": "In our tests on 31 oxides and halides of Zn, Cd, Ga, In, Ge, Sn or Sb, HSE06's gap was nearly always narrower than the measured one, by 0.55 eV on average."}, "notes": ["HSE06's band edges were sought on its k-mesh, at points where the ground state's bands lie at or near their edges, and where its own levels pointed to a narrower gap. So a place that symmetry doesn't fix is usually taken from those bands, and is only rough.", "Coordinates of k are in the reciprocal axes of the conventional cell."], "values": {"band_gap_eV": 3.96, "gap_type": "indirect", "valence_top_at": "near k = (0.17, −0.13, 1.5)", "conduction_bottom_at": "near k = (0.34, 0.29, 0.33)", "least_direct_gap_eV": 4.02, "least_direct_gap_at": "near k = (0.13, 0.17, 1.18)", "band_gap_with_spin_orbit_eV": 3.89}, "structure": {"cell": {"a": 7.158, "c": 19.359}, "sites": [["Li", "3a", 0, 0, 0], ["Li", "3a", 0, 0, 0.4879], ["Y", "3a", 0, 0, 0.6813], ["In", "3a", 0, 0, 0.2078], ["Br", "9b", 0.0135, 0.3348, 0.0826], ["Br", "9b", 0.0045, 0.582, 0.253]], "relaxed_in": "r²SCAN+rVV10", "starting_structure": "a calculated one from the Alexandria database"}, "ground_state": {"method": "r²SCAN+rVV10", "program": "dft", "energy_above_hull_meV_per_atom": 42, "band_gap_eV": 3.36, "magnetic_order": "none"}, "notes_on_the_results": {"notes": ["The gap with spin–orbit coupling is HSE06's, less the 0.07 eV that the coupling takes from the gap in r²SCAN on this structure."]}, "run_times": {"this_property": ["HSE06 single point with band energies (10 atoms, 25 k-points, bands at 6 k-points): 30 s on 16 vCPUs (Intel Xeon).", "r²SCAN single point, 2 runs (10 atoms): 9 s (50 k-points) and 19 s (162 k-points) on 4 vCPUs (Intel Xeon).", "r²SCAN single point with band energies, 3 runs (10 atoms, 50 k-points): from 19 s to 21 s (both of those: bands at 45 k-points) on 4 vCPUs (Intel Xeon), summing to 61 s.", "r²SCAN+SOC single point with band energies (10 atoms, 50 k-points, with a search for the band edges over many further k-points): 33 s on 16 vCPUs (Intel Xeon).", "Together these used 23 vCPU-minutes.", "Of these, the runs added for a study of the band edges with spin–orbit coupling (methods run: r²SCAN, r²SCAN+SOC) used 15 vCPU-minutes.", "A calculation may also rest on runs that weren't added for it."]}}